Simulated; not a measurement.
{"formula": "LiLa4CuO8", "space_group": "Cmmm", "property": "large polarons", "method": {"name": "r²SCAN, by Fröhlich's model and Feynman's solution of it, from the band masses, the Born charges and the vibrations at Γ", "program": "dft", "known_error": "In our tests on six simple semiconductors and halides, the electrons' coupling lay within 20% of the value that follows from measurements in five (listed by Devreese, arXiv:cond-mat/0004497) and was half of it in CuCl (whose measured phonon we took from memory), and holes, edges of d or f bands and compounds of Pb, Bi or Po weren't tested."}, "notes": ["Masses are in electron masses, at the polar phonons' energy from each band edge, and α is the Fröhlich coupling. The model leaves out short-range forces, which can trap a carrier whatever its α.", "Here k is in the reciprocal vectors of the cell that is given.", "The remaining notes are on the crystal's structure and ground state.", "In our tests on oxides and fluorides of Cu or Ag that is beyond divalent, the gap in r²SCAN was typically 45 to 65% narrower than HSE06's, which may itself be too wide."], "caution": "Some of these results are doubtful; see the notes after them.", "values": {"electron_frohlich_coupling": null, "electron_polaron_binding_meV": null, "electron_polaron_mass_m_e": null, "hole_frohlich_coupling": 4.47, "hole_polaron_binding_meV": 252, "hole_polaron_mass_m_e": null, "mean_longitudinal_polar_phonon_meV": 54}, "structure": {"cell": {"a": 5.267, "b": 13.195, "c": 5.259}, "sites": [["Li", "2a", 0, 0, 0], ["La", "4i", 0, 0.3609, 0], ["La", "4j", 0, 0.1377, 0.5], ["Cu", "2c", 0.5, 0, 0.5], ["O", "4i", 0, 0.1785, 0], ["O", "4j", 0, 0.3149, 0.5], ["O", "8o", 0.2578, 0, 0.2561]], "relaxed_in": "r²SCAN", "starting_structure": "a measured one from the Crystallography Open Database"}, "ground_state": {"method": "r²SCAN", "program": "dft", "energy_above_hull_meV_per_atom": 0, "magnetic_order": "none"}, "notes_on_the_results": {"notes": ["ε∞ is 5.17 and ε₀ is 40.6, and 1/ε∞ − 1/ε₀, as a mean over directions, is 0.169. The longitudinal polar modes that screen most lie between 33 and 89 meV.", "Electrons, at the zone-boundary point k = (0.5, 0.5, 0.5): the conductivity mass is 2.6, and α uses ⟨√m⟩² = 4.5. Summed over the polar modes, α is 5.70, and with a mean phonon of 56 meV the length √(ħ/2mω) is 3.9 Å. The polaron is bound by 352 meV, and its mass is 46. With the band's anisotropy, the coupling is taken to add to the polaron's mass as α = 7.24 would in a round band. By direction and band, the masses run from about 2.0 to 160 or more, so one mass stands for them only roughly. The polaron's binding and mass are unsure, since so strongly coupled a carrier may well trap itself and hop, which a large polaron's model doesn't describe. None of these numbers for the electrons counts as a value, since in some directions their band turns back short of the energy at which its mass is fitted, which can make the conductivity mass several times too light.", "Holes, at a point near k = (0.17, 1, 0.5): the conductivity mass is 1.9, and α uses ⟨√m⟩² = 2.6. Summed over the polar modes, α is 4.47, and with a mean phonon of 53 meV the length √(ħ/2mω) is 5.2 Å. The polaron is bound by 252 meV, and its mass is 15. With the band's anisotropy, the coupling is taken to add to the polaron's mass as α = 6.14 would in a round band. By direction and band, the masses run from about 0.80 to 7.2 or more, so one mass stands for them only roughly. The polaron's mass counts as no value, since at so strong a coupling it rises steeply with any error in α, and the carrier may trap itself.", "The lowest vibration at Γ, at 26 cm⁻¹, is too near zero to tell whether the crystal would distort.", "With so narrow a calculated gap, ε∞ and a light band's mass can be far off, and the polarons' values with them.", "The remaining notes are on the crystal's structure and ground state.", "Learned potentials relaxed some other structures of this formula and put them higher, and DFT didn't calculate them, so one may still be lower."]}, "run_times": {"this_property": ["r²SCAN DFPT Γ-point phonons, permittivity and Born charges with their ground state (14 atoms, 120 k-points, further k-points of its own for the field's response): 3.8 min on 4 vCPUs (Intel Xeon 6975P-C).", "r²SCAN single point with band energies, 2 runs (14 atoms, 75 k-points): 10 s (bands at 91 k-points) and 10 s (bands at 99 k-points) on 16 vCPUs (Intel Xeon).", "r²SCAN single point with band energies (14 atoms, 75 k-points, bands at 1 k-point): 15 s on 4 vCPUs (Intel Xeon).", "Together these used 21 vCPU-minutes."]}}